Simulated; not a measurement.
{"formula": "Rb3CaNp2S6", "space_group": "C2/m", "property": "band gap", "method": {"name": "HSE06, without phonons or spin–orbit coupling", "program": "dft", "known_error": "We have no test on such magnets, and in our tests on four magnetic dioxides of actinides HSE06 missed the measured gap by 0.3 eV on average."}, "notes": ["The least direct gap is taken within one spin.", "Whether the gap is direct is judged in the zone of the magnetic cell, which is twice as large as the crystal's primitive cell and folds its bands.", "HSE06 with spin–orbit coupling isn't set up here for magnets.", "Spin–orbit coupling, which is left out, splits a partly filled f shell, and may change this gap markedly.", "The remaining notes are on the crystal's structure and ground state.", "A partly filled 5f shell has several states in r²SCAN, and a calculation can end in one that is up to 0.1 eV per atom above the lowest, with another gap and another ranking of the magnetic orders.", "The ground state's moments on neptunium are the spins alone, without the orbital moments that spin–orbit coupling brings. The real moments on neptunium, and their order, may be quite different, or they may vanish.", "r²SCAN puts the filled 5f levels of neptunium too high and the empty ones too low, which can close a gap, and then makes its magnetic order unreliable.", "r²SCAN+rVV10 can give a metal moments that are too large, or that the real one lacks, and can choose the wrong order."], "caution": "The crystal's structure or ground state is in some doubt; see the notes after the results.", "structure": {"cell": {"a": 7.144, "b": 12.389, "c": 7.946, "beta": 107.38}, "sites": [["Rb", "2a", 0, 0, 0], ["Rb", "4g", 0, 0.3377, 0], ["Ca", "2d", 0, 0.5, 0.5], ["Np", "4h", 0, 0.1669, 0.5], ["S", "4i", 0.2215, 0, 0.694], ["S", "8j", 0.2377, 0.328, 0.6952]], "relaxed_in": "r²SCAN+rVV10", "starting_structure": "a calculated one from the Alexandria database"}, "values": {"band_gap_eV": 0.62, "gap_type": "indirect, but nearly direct", "least_direct_gap_eV": 0.64, "band_gap_with_spin_orbit_eV": null}, "ground_state": {"method": "r²SCAN+rVV10", "program": "dft", "energy_above_hull_meV_per_atom": 0, "band_gap_eV": 0.0, "band_gap_with_spin_orbit_eV": 0.0, "magnetic_order": "ferromagnetic", "kind_of_order_is_decided_in_this_method": false}, "notes_on_the_results": {"notes": ["Both edges belong to the majority spin.", "The structure was relaxed as a metal's, since r²SCAN+rVV10 leaves it no gap.", "The remaining notes are on the crystal's structure and ground state.", "The magnetic order is undecided, since an order that lay near or below parallel spins in rougher runs has no final run on this structure.", "A distortion to a lower symmetry shifts atoms by up to 0.04 Å, which is averaged out in the structure that is given."]}, "run_times": {"this_property": ["HSE06 single point with band energies, 3 runs (24 atoms, 24 k-points, bands at 7 k-points, spin-polarised): 29 to 82 min each on 32 vCPUs (AMD EPYC), summing to 2.9 h.", "PBEsol+U single point, 2 runs (24 atoms, 4 k-points, spin-polarised): 11 s to 2.7 min each on 4 vCPUs (AMD EPYC).", "PBEsol+U search for the lowest filling of the orbitals (24 atoms, 4 k-points, spin-polarised, light settings): 9.7 min on 4 vCPUs (AMD EPYC).", "Together these used 93 vCPU-hours."]}}